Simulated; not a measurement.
{"step": "CHCHNH* → CHCHN* + H*", "face": "NiSi₂(111)", "about": "Part of a network of reactions for the thermal atomic layer deposition of NiSi2 on itself. The slab was cut from the crystal at rev-vdW-DF2's lattice (a = 5.437 Å), and is 10.9 Å thick, with its lowest 50% of atoms held and Si outermost. In rev-vdW-DF2 it had the lowest surface energy of 18 endings of 9 low-index faces that aren't polar, each in its smallest cell, at chemical potentials midway between those of the film's equilibria with its two neighbouring solids. In rev-vdW-DF2's tests of this slab with Cl, CO and an adatom, a finer k-mesh than the energies' moved an energy of adsorption by up to 0.02 eV (2.5%), a wider cell (where the site was the same) by 0.009 eV (1.1%), and more held layers by 0.01 eV (1.2%), where the percentages are of those energies' mean size.", "method": "Plane-wave PAW DFT in our DFT code. rev-vdW-DF2 made the structures and vibrations, from starts that learned potentials proposed, and r²SCAN+rVV10, optB88-vdW and RPBE are single points on those structures. optB88-vdW is close kin to rev-vdW-DF2, so their agreement shows little, and RPBE has no dispersion, so it binds large fragments too weakly. A star marks what is adsorbed. Each fragment is alone in its cell on a clean face, where a film that grows is crowded and rough. Energies are electronic, with no zero-point energy unless they say so. The slab is Ni36Si72, with its lowest 54 atoms held, in a cell of 1.15 nm² by 27.5 Å, with a dipole correction. Its k-mesh is 2×2 shifted for structures and 3×3 shifted for energies, which are extrapolated from a Gaussian smearing of 0.2 eV. Each energy had a search for lower electronic states. rev-vdW-DF2's also tested for a magnet, and the other methods have spin only where it found one. Wavenumbers are with the slab held still, so by the reduced mass the stretch of a bond to one of its atoms is too low, by up to about half where that atom is much the lighter. Reactants and products are each at their lowest found, and apart, from runs that aren't among those timed here. Atoms count as bonded within 1.22 times the sum of their covalent radii plus 0.1 Å, and hollows of different stacking aren't told apart.", "search": "The learned potential PET-MAD began 18 scans and 40 guesses with the bonds half made, and refined the lowest, which it also tried at 24 other places. Another learned potential climbed from 32 copies of the lowest tops. DFT tried 1 of the lowest paths, and a lower one may exist. Moves between sites and conformers are taken to be faster than the step. One calculator jumped between all these structures, which is the likely cause of any warning on its trajectory's energy.", "known_errors": ["Against 15 barriers of small molecules on Ru, Rh, Ir and NiAl, derived from measurements (three are those of functionals that match molecular beams, one of them RPBE), the mean absolute error was 0.41 eV (46% of the mean size) in rev-vdW-DF2, 0.50 (55%) in r²SCAN+rVV10, 0.35 (39%) in optB88-vdW and 0.16 (18%) in RPBE. On average rev-vdW-DF2 put the 7 from the gas 0.56 eV (77%) too low, the 5 splittings on the surface 0.29 eV (31%) too low and the 3 recombinations 0.28 eV (22%) too high. In rev-vdW-DF2, 29 differences between them of over 0.2 eV (0.87 on average) were 58% off, and 86% had the right sign. So rev-vdW-DF2 missed our pass mark (0.2 eV and 25%, with differences under 50% off and 85% right in sign). RPBE met it. Trends between faces are barely tested. No measured case had a halogen, a precursor or a large ligand, or was on Mo or a silicide.", "A random 162 steps were searched again on PET-MAD alone, about three times as hard and from another seed. In rev-vdW-DF2 its top was over 0.1 eV lower (about 14% of a typical barrier) in 24, and that much higher in 11. Only 10 of the lower ones were converged saddles that lead to the products, and those were at most 0.5 eV lower.", "As a test of the program alone, VASP made r²SCAN+rVV10 single points on the same structures for 1099 steps of smaller fragments without spin. Its barriers differed from our DFT code's by a mean 0.004 eV (0.6% of their mean size), and by at most 0.03."], "outcome": "The top is a saddle that was converged on DFT's forces, with a negative curvature along its mode. DFT relaxations from its two sides gave the structures before and after it. Those could stop at 0.05 eV/Å, so either may be a shelf and no true minimum.", "top_above_the_reactants_eV": {"rev-vdW-DF2": 1.18, "r²SCAN+rVV10": 1.22, "optB88-vdW": 1.23, "RPBE": 1.37, "range": "0.19 eV, 15% of their mean size (0.05 eV without RPBE)"}, "reaction_energy_eV": {"rev-vdW-DF2": 0.59, "r²SCAN+rVV10": 0.58, "optB88-vdW": 0.56, "RPBE": 0.73, "range": "0.17 eV, 28% of their mean size (0.03 eV without RPBE)", "signs": "agree"}, "rates": {"about": "By transition-state theory, at kT/h over the highest in free energy of the top and the two sides, with no tunnelling, diffusion or count of equivalent paths. Where two fragments meet, a constant is per site, and is to be multiplied by both coverages. The adsorbate's atoms vibrate harmonically on a rigid slab, with imaginary modes and those under 50 cm⁻¹ raised to that, which understates the entropy of what is loosely bound.", "°C": [200, 300, 400], "forward": {"rev-vdW-DF2_zero_point_change_to_the_top_eV": -0.19, "rev-vdW-DF2_prefactor_over_the_top_at_300_°C_per_s": "3.5e+12", "log10_rate_constant_per_s": {"rev-vdW-DF2": [1.9, 3.8, 5.2], "r²SCAN+rVV10": [1.5, 3.5, 4.8], "optB88-vdW": [1.4, 3.4, 4.8], "RPBE": [-0.1, 2.1, 3.7], "range": [2.0, 1.7, 1.5], "range_without_RPBE": [0.5, 0.4, 0.4]}}, "backward": {"rev-vdW-DF2_zero_point_change_to_the_top_eV": -0.06, "rev-vdW-DF2_prefactor_over_the_top_at_300_°C_per_s": "6.1e+12", "log10_rate_constant_per_s": {"rev-vdW-DF2": [7.1, 8.1, 8.8], "r²SCAN+rVV10": [6.5, 7.7, 8.5], "optB88-vdW": [6.3, 7.4, 8.3], "RPBE": [6.5, 7.7, 8.5], "range": [0.8, 0.7, 0.5], "range_without_RPBE": [0.8, 0.7, 0.5]}}}, "in_rev-vdW-DF2": {"apart": {"CHCHNH*": "C to 1 Si; N to 1 Si", "CHCHN*": "C to 1 Si; N to 1 Ni and 1 Si", "H*": "H to 1 Si"}, "along_the_path": {"before": {"eV_against_the_top_on_the_structures_mesh": -0.8, "parting_N5–H6_Å": 1.03, "bonded": "C to 1 Si; N to 1 Ni and 1 Si"}, "top": {"eV_against_the_top_on_the_structures_mesh": 0.0, "parting_N5–H6_Å": 1.46, "bonded": "C to 1 Si; N to 1 Ni and 1 Si; H to 1 Si"}, "after": {"eV_against_the_top_on_the_structures_mesh": -0.77, "parting_N5–H6_Å": 2.81, "bonded": "C to 1 Si; N to 1 Ni and 1 Si; H to 1 Si"}}, "at_the_top": {"bonds_to_the_slab_Å": {"C1–Si(s)": [1.86], "N5–Si(s)": [1.77], "N5–Ni(s)": [2.1], "H6–Si(s)": [1.69]}, "own_bonds_Å": {"C1–H2": 1.09, "C1–C3": 1.35, "C3–H4": 1.1, "C3–N5": 1.4}, "bader_charge_e": -1.75, "bader_charges_e": {"C1": -0.72, "H2": 0.05, "C3": 0.35, "H4": 0.05, "N5": -1.42, "H6": -0.06}, "work_function_eV": {"clean": 4.74, "with_it": 4.5}, "d_band_centre_of_the_bonded_atoms_when_clean_eV": -2.67, "largest_move_of_a_slab_atom_Å": 0.1, "wavenumbers_cm-1": "1306i 136 222 288 349 486 531 717 727 849 898 1028 1163 1239 1285 1492 3004 3065", "structure_Å": "C1 0.00 0.00 1.75; H2 -0.70 -0.34 2.52; C3 0.91 0.96 2.04; H4 0.96 1.42 3.04; N5 1.89 1.39 1.14; H6 3.03 0.47 1.22; Si(s) -0.15 -0.53 -0.03; Ni(s) 1.75 0.61 -0.81; Si(s) 1.85 2.81 0.09; Si(s) 3.76 -0.52 0.07"}}, "run_times": ["a search for a fragment's poses with the learned potential PET-MAD (114 atoms): 775 s on 16 vCPUs (AMD EPYC).", "a search for a step's saddles with the learned potential PET-MAD (114 atoms): 1,138 s on 16 vCPUs (AMD EPYC).", "rev-vdW-DF2 search for a saddle and its ends in our DFT code, with the learned potential PET-MAD choosing the steps (114 atoms): 369 s on 16 vCPUs (AMD EPYC).", "rev-vdW-DF2 relaxation of a slab in our DFT code (108 atoms): 33 s on 16 vCPUs (AMD EPYC).", "rev-vdW-DF2 single point on a slab in our DFT code, with a search for lower electronic states, 3 runs (108 to 114 atoms): 26 to 314 s each on 16 vCPUs (AMD EPYC).", "r²SCAN+rVV10 single point on a slab in our DFT code, with a search for lower electronic states, 2 runs (108 to 114 atoms): 128 to 171 s each on 16 vCPUs (AMD EPYC).", "optB88-vdW single point on a slab in our DFT code, with a search for lower electronic states, 2 runs (108 to 114 atoms): 47 to 231 s each on 16 vCPUs (AMD EPYC, Intel Xeon).", "RPBE single point on a slab in our DFT code, with a search for lower electronic states, 2 runs (108 to 114 atoms): 45 to 200 s each on 16 vCPUs (AMD EPYC, Intel Xeon).", "searches for saddles and their ends with a learned potential, and not DFT (114 atoms): 18 s on one shared H100.", "rev-vdW-DF2 force constants of an adsorbate by finite differences in our DFT code (114 atoms): 646 s on 16 vCPUs (AMD EPYC)."]}